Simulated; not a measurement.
{"title": "On bare rutile TiO₂(110), Htfac hands one tfac to one Ti atom, while the rest of it bonds to an O atom", "sort": "barrier of a ligand's transfer to an oxide", "process": "A model of a step in thermal atomic layer etching. Materials and reagents are varied systematically, so this pair needn't be a known or workable etch.", "equation": "O* + Htfac → O–H* + tfac*", "notation": "A star marks what is bound to the surface. Each gas is the one written molecule, though some would condense or form dimers, as those of Al and Ga do strongly. tfac is trifluoroacetylacetonate.", "surface": "bare rutile TiO₂(110). The reacting atom is one of the top Ti atoms, chosen for its low coordination. It starts with 5 O as neighbours. Only paths that hand the ligand to that atom were searched.", "series": [{"series": "On oxides, Htfac hands one tfac to a metal atom, while the rest of it bonds to an O atom", "what_changes": "the surface", "here": "bare rutile TiO₂(110)"}, {"series": "On the (110) face of a rutile dioxide, Htfac hands one tfac to a metal atom, while the rest of it bonds to an O atom", "what_changes": "the compound", "here": "TiO₂"}, {"series": "On bare rutile TiO₂(110), HL hands one L to one Ti atom, while the rest of it bonds to an O atom", "what_changes": "the ligand L", "here": "tfac"}], "method": {"slab": "The slab was cut from the bulk crystal, with 3 trilayers, of which the lowest is held. Its back has split water, which stands in for the crystal below. For this record DFT relaxed all but the 54 held atoms of the slab's 126 (Ti₃₆H₁₂O₇₈), in a periodic cell of 10.97 by 10.97 Å at 72° (1.15 nm²) that is 27.5 Å high.", "dft": "Plane-wave PAW DFT, with a cutoff of 570 eV (around which the plane waves fade out), the Γ point alone, Gaussian smearing of 0.02 eV and a dipole correction. Each gas is one molecule in a box, at the same cutoff. Structures were converged on r²SCAN+rVV10's own forces, to 0.03 eV/Å unless a doubt says otherwise, by our optimiser, in which a learned potential only chooses the next point. Each energy is then a single point with a search for lower electronic states, magnetic ones included. The values in HSE06-D3(BJ), rev-vdW-DF2, RPBE and ωB97M-V are such single points on r²SCAN+rVV10's structures, and not those methods' own minima or saddles. RPBE has no dispersion term, so can put a state that dispersion binds, as it does a large adsorbed molecule, far too high. The values on a finer k-mesh are single points on the same structures.", "search": "Paths were searched with the potential PET-MAD (PET-MAD-S 1.6, learned from r²SCAN without spin), with D3(BJ) added. From 16 choices of reacting atoms it relaxed 224 poses with the bonds half made, tried to climb from 32 of them to saddles, and drove the bonds from 20 other starts, and found 30 paths, repeats included. The choices were of these sorts: H goes to a bridging O that isn't bonded to that Ti atom; H goes to a bridging O of the same Ti atom. 7 of the lowest paths were then tried in DFT. The record gives one that runs downhill from the gas if there is one, and otherwise the lowest, preferring those without side reactions. Each saddle has a negative curvature in DFT, and was followed down on both sides. A lower path, or another reaction altogether, may exist. Any barrier between the gas and the path's start wasn't searched for in DFT.", "zero_point_terms": "They are harmonic, from the vibrations of 12 atoms at and around the reacting bonds, with all the others held. None is given for a value whose free molecule isn't wholly among those atoms.", "warnings": "The optimiser's points go through the program's interface for dynamics, which can warn of a trajectory's energy whenever the search jumps to an unrelated structure. A real change of electronic state at a given structure shows against its single point, and is then listed as a doubt."}, "known_errors": ["This sort of step hasn't been checked against measurements on surfaces.", "A search with twice the effort and another seed led DFT to a highest saddle or a product over 0.1 eV lower in 8 of 28 repeated cases (by up to 1.19 eV), and to another sort of outcome in 3. On bare oxides alone, it found a lower one in 4 of 7. A finer k-mesh changed 14 cases' energies by 0.003 eV on average (0.4% of their mean size), and by at most 0.01.", "Molecules and crystals passed our check of the changes between like cases, against measured or tabulated enthalpies, which include the vibrations that these energies lack. r²SCAN+rVV10's mean errors, with their shares of the enthalpies' mean size, were 0.17 eV (5%) for 19 sublimations of halides, 0.10 eV (9%) for 13 gaseous dimers and adducts, 0.31 eV (33%) for 9 gas reactions that each exchange two to four F for Cl (half of it from InF₃ alone) and 0.33 eV (35%) for 4 reactions that form gaseous acetylacetonates. In the first two groups its values mostly lie above the enthalpies. On r²SCAN+rVV10's structures the four shares were 4, 8, 50 and 52% in HSE06-D3(BJ); 11, 10, 39 and 46% in rev-vdW-DF2; 43, 42, 41 and 53% in RPBE; 4, 5, 35 and 24% in ωB97M-V.", "Energies are electronic ones, extrapolated to no smearing, with no zero-point, thermal or entropy terms and no spin–orbit coupling. They hold for this slab and coverage, and the slab's size wasn't varied for this case."], "doubts": ["Some of these results are doubtful; see the notes after them."], "reacting_bonds": {"site_and_mechanism": "H goes to a bridging O that isn't bonded to that Ti atom", "bonds_to_form": ["O137–Ti98", "H127–O122"], "bonds_to_break": ["H127–O137"]}, "outcome": "One saddle was found on the path.", "values": [{"quantity": "barrier", "definition": "The energy of the saddle less that of the adsorbed complex. The path itself starts 0.23 eV above the latter, and no barrier between those two was calculated.", "eV": {"r²SCAN+rVV10": 0.26, "HSE06-D3(BJ)": 0.24, "rev-vdW-DF2": 0.24, "RPBE": 0.24, "ωB97M-V": 0.24, "r²SCAN+rVV10 on a finer k-mesh": 0.26}, "agreement": "The slab's 4 methods with dispersion span 0.02 eV, or 8% of r²SCAN+rVV10's value.", "zero_point_term_to_add_eV": {"r²SCAN+rVV10": -0.03}}, {"quantity": "saddle's energy from the gas", "definition": "The energy of the saddle less that of the reactants apart. It's negative where the saddle lies below the gas's level.", "eV": {"r²SCAN+rVV10": -1.24, "HSE06-D3(BJ)": -1.2, "rev-vdW-DF2": -0.93, "RPBE": 0.61, "ωB97M-V": -1.35, "r²SCAN+rVV10 on a finer k-mesh": -1.25}, "agreement": "The slab's 4 methods with dispersion agree on the sign, and span 0.42 eV, or 34% of r²SCAN+rVV10's value. RPBE, without dispersion, has the opposite sign to r²SCAN+rVV10."}, {"quantity": "reverse barrier", "definition": "The energy of the saddle less that of the path's end.", "eV": {"r²SCAN+rVV10": 0.96, "HSE06-D3(BJ)": 1.0, "rev-vdW-DF2": 0.83, "RPBE": 0.71, "ωB97M-V": 0.98, "r²SCAN+rVV10 on a finer k-mesh": 0.97}, "agreement": "The slab's 4 methods with dispersion span 0.17 eV, or 18% of r²SCAN+rVV10's value.", "zero_point_term_to_add_eV": {"r²SCAN+rVV10": 0.01}}, {"quantity": "largest rise", "definition": "Each method's own largest rise from one state to a later one, between the reactants and the products, among the states that it calculated. In r²SCAN+rVV10 it's from the adsorbed complex to the saddle.", "eV": {"r²SCAN+rVV10": 0.26, "HSE06-D3(BJ)": 0.24, "rev-vdW-DF2": 0.24, "RPBE": 0.61, "ωB97M-V": 0.24, "r²SCAN+rVV10 on a finer k-mesh": 0.26}, "agreement": "The slab's 4 methods with dispersion span 0.02 eV, or 8% of r²SCAN+rVV10's value.", "zero_point_term_to_add_eV": {"r²SCAN+rVV10": -0.03}}, {"quantity": "adsorption energy", "definition": "The energy of the adsorbed complex less that of the reactants apart. It's negative where the gas binds, before it reacts. Only places near the reacting sites were searched.", "eV": {"r²SCAN+rVV10": -1.5, "HSE06-D3(BJ)": -1.44, "rev-vdW-DF2": -1.17, "RPBE": 0.36, "ωB97M-V": -1.59, "r²SCAN+rVV10 on a finer k-mesh": -1.51}, "agreement": "The slab's 4 methods with dispersion agree on the sign, and span 0.42 eV, or 28% of r²SCAN+rVV10's value. RPBE, without dispersion, has the opposite sign to r²SCAN+rVV10."}, {"quantity": "reaction energy", "definition": "The energy of the path's end less that of the reactants apart. It's negative where the step releases energy. The product is the minimum in which this path ends, and may not be the lowest.", "eV": {"r²SCAN+rVV10": -2.2, "HSE06-D3(BJ)": -2.2, "rev-vdW-DF2": -1.76, "RPBE": -0.11, "ωB97M-V": -2.33, "r²SCAN+rVV10 on a finer k-mesh": -2.22}, "agreement": "The slab's 4 methods with dispersion agree on the sign, and span 0.57 eV, or 26% of r²SCAN+rVV10's value. RPBE, without dispersion, has the same sign as r²SCAN+rVV10."}], "notes": ["In the potential, 5 of the 30 paths that were found reached the product with no saddle.", "No rate is given, since the barrier or the vibrations that were calculated don't support one."], "states": {"about": "All of these are r²SCAN+rVV10's, unless a key names another method. An atom's number is its place in the cell, and a bonded neighbour is any atom within about 1.3 times the sum of the covalent radii, which at a saddle can be a mere contact. Energies count from the surface before the step, with any arriving gas far away. An imaginary wavenumber is from DFT's curvature along a direction that the optimiser's model gave, so its size is a lower limit. Stiff vibrations are the harmonic ones above 1300 cm⁻¹, of the atoms around the reacting bonds alone. A slab's gap and edges are those of the whole thin slab at its k-points, surface states and underside included, so they aren't the material's own. Where a molecule has no bound empty level, its LUMO is a state of its box. The dipole is the whole cell's, and is positive where its positive end is on top.", "in_order": [{"state": "the surface before the step", "is": "a minimum", "bonded_neighbours_Å": {"Ti98": "O86 1.79, O110 1.94, O109 1.94, O119 1.94, O118 1.94", "O122": "Ti104 1.82, Ti103 1.82"}, "bader_charges_e": {"Ti98": 2.33, "O122": -1.04}, "gap_eV": {"r²SCAN+rVV10": 2.27, "HSE06-D3(BJ)": 3.43}, "band_edges_from_the_vacuum_eV": {"r²SCAN+rVV10": {"highest_filled": -7.53, "lowest_empty": -5.25}, "HSE06-D3(BJ)": {"highest_filled": -8.27, "lowest_empty": -4.84}}, "dipole_e_Å": -0.51}, {"state": "the arriving gas", "is": "a molecule of C₅H₅O₂F₃", "lengths_Å": {"H127–O137": 1.02}, "stiff_vibrations_per_cm": [1387, 1580, 2753], "bonded_neighbours_Å": {"H127": "O137 1.02", "O137": "H127 1.02, C135 1.31"}, "bader_charges_e": {"H127": 0.65, "O137": -1.19}, "homo_lumo_gap_eV": {"r²SCAN+rVV10": 3.8, "HSE06-D3(BJ)": 4.66}}, {"state": "the adsorbed complex", "is": "a minimum off the path, the lowest that was found with the gas whole, which may lie at another site", "energy_eV": -1.5, "lengths_Å": {"H127–O137": 1.0, "O128–Ti97": 2.23, "O137–Ti98": 2.46}, "stiff_vibrations_per_cm": [1323, 1489, 3119], "bonded_neighbours_Å": {"Ti97": "O85 1.86, O117 1.94, O118 1.94, O114 1.95, O109 1.96, O128 2.23", "Ti98": "O86 1.81, O109 1.92, O110 1.93, O118 1.95, O119 1.96, O137 2.46", "H127": "O137 1.00", "O128": "C129 1.25, Ti97 2.23", "O137": "H127 1.00, C135 1.33, Ti98 2.46"}, "bader_charges_e": {"Ti97": 2.37, "Ti98": 2.34, "H127": 0.65, "O128": -1.23, "O137": -1.21, "sum over the atoms from the gas": 0.04}, "gap_eV": {"r²SCAN+rVV10": 2.27, "HSE06-D3(BJ)": 3.43}, "dipole_e_Å": 0.11, "other_bonds_since_the_reactants": "Ti97–O128 formed"}, {"state": "the path's start", "is": "a minimum", "energy_eV": -1.28, "lengths_Å": {"O137–Ti98": 2.39, "H127–O122": 2.75, "H127–O137": 0.97}, "other_bonds_since_the_reactants": "Ti99–O128 formed"}, {"state": "the saddle", "is": "a saddle", "energy_eV": -1.24, "lengths_Å": {"O137–Ti98": 2.34, "H127–O122": 1.91, "H127–O137": 0.99}, "angles_deg": {"H127–O137–Ti98": 101, "O137–H127–O122": 134}, "imaginary_wavenumber_per_cm": 47, "stiff_vibrations_per_cm": [1392, 3340], "bonded_neighbours_Å": {"Ti98": "O86 1.81, O119 1.90, O110 1.95, O118 1.95, O109 1.98, O137 2.34", "O122": "Ti104 1.85, Ti103 1.86", "H127": "O137 0.99", "O137": "H127 0.99, C135 1.34, Ti98 2.34"}, "bader_charges_e": {"Ti98": 2.34, "O122": -1.12, "H127": 0.66, "O137": -1.23, "sum over the atoms from the gas": 0.06}, "gap_eV": {"r²SCAN+rVV10": 2.27, "HSE06-D3(BJ)": 3.43}, "dipole_e_Å": 0.18, "other_bonds_since_the_reactants": "Ti99–O128 formed"}, {"state": "the path's end", "is": "a minimum", "energy_eV": -2.2, "lengths_Å": {"O137–Ti98": 1.99, "H127–O122": 0.96, "H127–O137": 2.44}, "stiff_vibrations_per_cm": [1447, 3777], "bonded_neighbours_Å": {"Ti98": "O119 1.93, O110 1.94, O118 1.96, O86 1.97, O109 1.97, O137 1.99", "O122": "H127 0.96, Ti103 2.02, Ti104 2.02", "H127": "O122 0.96", "O137": "C135 1.28, Ti98 1.99"}, "bader_charges_e": {"Ti98": 2.38, "O122": -1.23, "H127": 0.61, "O137": -1.24, "sum over the atoms from the gas": 0.0}, "gap_eV": {"r²SCAN+rVV10": 2.24, "HSE06-D3(BJ)": 3.23}, "dipole_e_Å": -0.07, "other_bonds_since_the_reactants": "Ti99–O128 formed"}]}, "structures": {"about": "Positions in Å of the reacting groups and the atoms that hold them, with the vacuum along +z. The minima and saddles are r²SCAN+rVV10's. The slab is periodic in its plane, so two bonded atoms may be printed a cell apart.", "the path's start": "O86 2.37 1.72 12.84; Ti98 2.43 1.71 14.65; Ti99 4.75 3.52 14.77; Ti103 -0.71 3.47 14.99; Ti104 1.66 5.23 15.00; O109 0.47 1.82 15.01; O110 2.85 3.60 14.82; O118 1.92 -0.14 14.94; O119 4.30 1.59 14.87; O122 0.51 4.31 16.07; H127 1.37 1.89 17.07; O128 4.79 3.35 16.87; C129 5.04 2.55 17.78; C130 6.30 2.87 18.62; F131 6.97 1.76 18.98; F132 7.13 3.68 17.98; F133 5.91 3.49 19.75; C134 4.27 1.45 18.23; C135 2.98 1.19 17.91; C136 2.19 0.08 18.47; O137 2.34 1.98 17.02; H138 4.74 0.79 18.95; H139 1.23 0.44 18.86; H140 1.98 -0.65 17.68; H141 2.72 -0.43 19.27", "the saddle": "O86 2.38 1.71 12.83; Ti98 2.40 1.75 14.65; Ti99 4.75 3.51 14.76; Ti103 -0.74 3.48 14.97; Ti104 1.66 5.24 14.98; O109 0.44 1.84 14.90; O110 2.86 3.64 14.74; O118 1.91 -0.11 14.98; O119 4.28 1.60 14.89; O122 0.55 4.24 16.08; H127 1.38 2.76 16.95; O128 4.81 3.35 16.88; C129 4.92 2.55 17.81; C130 6.18 2.70 18.69; F131 6.69 1.52 19.06; F132 7.13 3.40 18.07; F133 5.84 3.36 19.81; C134 3.98 1.58 18.27; C135 2.67 1.55 17.91; C136 1.65 0.67 18.51; O137 2.27 2.34 16.90; H138 4.31 0.91 19.05; H139 0.71 1.21 18.68; H140 1.44 -0.15 17.80; H141 1.99 0.23 19.45", "the path's end": "O86 2.38 1.72 12.86; Ti98 2.40 1.73 14.83; Ti99 4.76 3.51 14.83; Ti103 -0.81 3.41 14.88; Ti104 1.76 5.31 14.86; O109 0.44 1.84 14.88; O110 2.83 3.62 14.79; O118 1.90 -0.17 14.89; O119 4.32 1.60 14.82; O122 0.53 4.30 16.11; H127 0.95 3.75 16.78; O128 4.73 3.43 16.81; C129 4.99 2.68 17.80; C130 6.25 3.07 18.59; F131 6.93 2.00 19.01; F132 7.06 3.84 17.87; F133 5.88 3.77 19.68; C134 4.24 1.62 18.29; C135 2.99 1.22 17.79; C136 2.25 0.10 18.44; O137 2.41 1.80 16.82; H138 4.64 1.09 19.14; H139 1.27 0.47 18.77; H140 2.07 -0.68 17.70; H141 2.78 -0.32 19.29"}, "notes_on_the_results": {"doubts": ["Binding on this face swings with the number of layers. On the bare slab, split water is bound about 0.1 eV (8%) more strongly than the mean for six and seven layers, and NH₃ within 2% of it. The slab's highest filled level lies in its lower half, about 0.3 eV inside the upper half's gap.", "In the adsorbed complex, from which the barrier counts, the gas is bonded to Ti97 and not to the reacting site. In r²SCAN+rVV10 0.23 eV of that value is its move from there to the path's start."]}, "run_times": ["search for a molecule's low forms with the learned potential OrbMol-v2 (15 atoms): 101 s on 8 vCPUs (AMD EPYC).", "search for the step's paths with the learned potential PET-MAD and D3(BJ) (141 atoms): 3,240 s on 16 vCPUs (Intel Xeon).", "r²SCAN+rVV10 relaxation, with the learned potential PET-MAD choosing the steps, 7 runs (126 to 141 atoms): 57 to 415 s each on 16 vCPUs (AMD EPYC, AMD EPYC 9755, Intel Xeon).", "r²SCAN+rVV10 single point, with a search for lower electronic states, 13 runs (126 to 141 atoms): 65 to 653 s each on 16 vCPUs (AMD EPYC, Intel Xeon, Intel Xeon 6975P-C).", "r²SCAN+rVV10 relaxation of a molecule in the DFT code, with the learned potential PET-MAD choosing the steps (15 atoms): 207 s on 8 vCPUs (Intel Xeon).", "r²SCAN+rVV10 single point of a molecule in the DFT code, with a search for lower electronic states, 2 runs (15 atoms): 65 to 68 s each on 8 vCPUs (AMD EPYC, AMD EPYC 9755).", "r²SCAN+rVV10 search for saddles and their ends in the DFT code, with the learned potential PET-MAD choosing the steps (141 atoms): 2,174 s on 16 vCPUs (AMD EPYC).", "rev-vdW-DF2 single point of a molecule in the DFT code, with a search for lower electronic states (15 atoms): 43 s on 8 vCPUs (Intel Xeon).", "RPBE single point of a molecule in the DFT code, with a search for lower electronic states (15 atoms): 17 s on 8 vCPUs (AMD EPYC).", "HSE06-D3(BJ) single point of a molecule in the DFT code, with a search for lower electronic states, 2 runs (15 atoms): 9 to 19 s each on one H200.", "ωB97M-V single point of a molecule in the DFT code, with a search for lower electronic states, 2 runs (15 atoms): 18 to 22 s each on one H200.", "rev-vdW-DF2 single point, with a search for lower electronic states, 3 runs (126 to 141 atoms): 41 to 133 s each on 16 vCPUs (AMD EPYC, Intel Xeon).", "RPBE single point, with a search for lower electronic states, 3 runs (126 to 141 atoms): 26 to 87 s each on 16 vCPUs (AMD EPYC, Intel Xeon).", "HSE06-D3(BJ) single point, with a search for lower electronic states (126 atoms): 26 s on one H100.", "ωB97M-V single point, with a search for lower electronic states, 2 runs (126 atoms): 35 to 40 s each on one H100.", "rev-vdW-DF2 single points on 3 structures in the DFT code, with a search for lower electronic states (141 atoms): 142 s on 16 vCPUs (AMD EPYC).", "RPBE single points on 3 structures in the DFT code, with a search for lower electronic states (141 atoms): 104 s on 16 vCPUs (AMD EPYC).", "HSE06-D3(BJ) single points on 3 structures in the DFT code, with a search for lower electronic states (141 atoms): 84 s on one H100.", "ωB97M-V single points on 3 structures in the DFT code, with a search for lower electronic states (141 atoms): 117 s on one H100.", "r²SCAN+rVV10 single points on 3 structures in the DFT code, with a search for lower electronic states (141 atoms): 1,505 s on 16 vCPUs (AMD EPYC).", "r²SCAN+rVV10 force constants by finite differences in the DFT code, 4 runs (126 to 141 atoms): 360 to 899 s each on 16 vCPUs (AMD EPYC, Intel Xeon).", "r²SCAN+rVV10 force constants by finite differences in the DFT code (15 atoms): 144 s on 8 vCPUs (Intel Xeon).", "search for low forms with the learned potential PET-MAD and D3(BJ), 4 runs (129 to 141 atoms): 1,236 to 6,318 s each on 16 vCPUs (AMD EPYC, Intel Xeon).", "search for low forms with the learned potential PET-MAD and D3(BJ) (126 atoms): 2,694 s on 32 vCPUs (AMD EPYC).", "HSE06-D3(BJ) single point, with a search for lower electronic states (126 atoms): 19 s on one H200.", "HSE06-D3(BJ) single point, with a search for lower electronic states (141 atoms): 508 s on 16 vCPUs (AMD EPYC).", "ωB97M-V single point, with a search for lower electronic states (141 atoms): 3,336 s on 16 vCPUs (Intel Xeon).", "r²SCAN+rVV10 relaxation of a molecule in the DFT code, with the learned potential OrbMol-v2 choosing the steps (15 atoms): 47 s on 16 vCPUs (AMD EPYC).", "r²SCAN+rVV10 single point of a molecule in the DFT code, with a search for lower electronic states, 2 runs (15 atoms): 43 to 67 s each on 16 vCPUs (AMD EPYC, Intel Xeon).", "rev-vdW-DF2 single point of a molecule in the DFT code, with a search for lower electronic states (15 atoms): 20 s on 16 vCPUs (AMD EPYC).", "RPBE single point of a molecule in the DFT code, with a search for lower electronic states (15 atoms): 10 s on 16 vCPUs (AMD EPYC)."]}